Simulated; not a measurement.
{"formula": "CaCr2HfO6", "space_group": "R3", "property": "Bader charges", "method": {"name": "r²SCAN+U (U = 1 eV on Cr), with Bader's analysis of the density", "program": "our DFT code", "known_error": "In our tests on over 100 crystals, our DFT code's and VASP's mean charges of an element differed by 0.01 e in the median, and by about 0.3 e at most, in perchlorates, where our DFT code's match a calculation with all the electrons."}, "notes": ["A Bader charge is not an oxidation state: in a salt it's usually smaller, and in an alloy it also counts how the atoms share the space.", "Our own script averages the atoms' charges, and gives any maximum of the density on a bond between two like atoms of a non-metal or metalloid to those atoms.", "The values leave out spin–orbit coupling.", "The remaining notes are on the crystal's structure and ground state.", "In our tests on oxides, the gap in r²SCAN with a U missed measured ones by 0.5 eV on average, and was about as often too wide as too narrow.", "r²SCAN+U can choose the wrong magnetic order, or give one to a crystal that really has none."], "structure": {"cell": {"a": 5.291, "c": 13.713}, "sites": [["Ca", "3a", 0, 0, 0], ["Cr", "3a", 0, 0, 0.2236], ["Cr", "3a", 0, 0, 0.7259], ["Hf", "3a", 0, 0, 0.5165], ["O", "9b", 0.0395, 0.3412, 0.8017], ["O", "9b", 0.0905, 0.7349, 0.2955]], "relaxed_in": "r²SCAN+U (U = 1 eV on Cr)", "starting_structure": "a calculated one from the Alexandria database"}, "values": {"mean_charges_e": {"Ca": 1.6, "Cr": 1.87, "Hf": 2.67, "O": -1.33}, "mean_basin_volumes_Å3": {"Ca": 11.2, "Cr": 7.8, "Hf": 10.4, "O": 12.3}}, "ground_state": {"method": "r²SCAN+U", "program": "our DFT code", "energy_above_hull_meV_per_atom": 69, "magnetic_order": "antiferromagnetic"}, "run_times": {"this_property": ["Our DFT code, r²SCAN+U single point with Bader charges (20 atoms, 196 k-points, spin-polarised): 42 s on 16 vCPUs (AMD EPYC)."]}}